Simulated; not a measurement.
{"formula": "C16H10BrNO4", "space_group": "P-1", "property": "relaxed structure and formation energy", "method": {"name": "r²SCAN+rVV10", "program": "dft", "known_error": "On molecular and organic crystals with hydrogen in our tests, none with a Hubbard U, it put 14 formation energies 0.1 eV per atom below their measured enthalpies, and made volumes 5% too small, on average. Its competing phases and elements may have used any of our builds. Put on one zero, their energies agreed within 0.13 meV per atom in nine of ten, but about one magnetic run in fifty ended in another state."}, "notes": ["DFT took every step of the relaxation. No distortion of lower symmetry was looked for, except any that an order of spins or orbitals brings, so the crystal may be unstable against one.", "The hull is built from a list of measured and predicted phases of these elements, in the same method. Most of those were relaxed by a learned potential and then loosely by DFT, which in a few left the potential's cell as it was.", "The formation energy leaves out zero-point energy, which matters with so much hydrogen.", "The cohesive energy is relative to free atoms, and not to free molecules.", "An organic compound can lie far above the hull and still keep, since its bonds change only over high barriers.", "The groups are judged by their atoms' distances, and leave out bonds to metals.", "A label such as C1 counts that element's sites, in the structure's order.", "The formation energy is relative to graphite, H₂ molecules, O₂ molecules, N₂ molecules and solid Br₂.", "Our list of phases has no other structure of this formula, so none was compared.", "In a crystal of molecules, the gap in r²SCAN+rVV10 was typically 35 to 45% narrower than by G₀W₀ in our tests."], "structure": {"cell": {"a": 3.767, "b": 12.154, "c": 15.571, "alpha": 110.24, "beta": 94.63, "gamma": 91.64}, "sites": [["C", "2i", -0.0246, 0.4024, 0.2081], ["C", "2i", 0.0393, 0.7177, 0.8032], ["C", "2i", 0.1051, 0.1122, 0.7125], ["C", "2i", 0.0671, 0.1978, 0.1194], ["C", "2i", 0.1363, 0.5165, 0.711], ["C", "2i", 0.1062, 0.4324, 0.1361], ["C", "2i", 0.2357, 0.451, 0.6399], ["C", "2i", 0.1878, 0.2317, 0.0496], ["C", "2i", 0.2099, 0.3485, 0.0574], ["C", "2i", 0.3138, 0.3626, 0.4744], ["C", "2i", 0.3451, 0.9265, 0.662], ["C", "2i", 0.3447, 0.3596, 0.564], ["C", "2i", 0.4161, 0.8326, 0.4929], ["C", "2i", 0.4158, 0.2689, 0.4026], ["C", "2i", 0.4498, 0.8293, 0.5821], ["C", "2i", 0.4821, 0.2607, 0.5792], ["H", "2i", 0.0289, 0.8325, 0.3199], ["H", "2i", 0.0723, 0.9187, 0.2476], ["H", "2i", 0.0526, 0.1064, 0.1135], ["H", "2i", 0.1416, 0.7452, 0.7504], ["H", "2i", 0.2073, 0.4377, 0.4613], ["H", "2i", 0.336, 0.161, 0.758], ["H", "2i", 0.3087, 0.9081, 0.4805], ["H", "2i", 0.307, 0.3759, 0.0041], ["H", "2i", 0.3921, 0.2705, 0.3334], ["H", "2i", 0.4911, 0.7396, 0.3512], ["O", "2i", 0.0236, 0.6302, 0.2051], ["O", "2i", 0.2159, 0.0147, 0.6383], ["O", "2i", 0.3038, 0.5757, 0.0827], ["O", "2i", 0.3731, 0.9274, 0.7406], ["N", "2i", 0.1466, 0.5546, 0.1418], ["Br", "2i", 0.3201, 0.1177, 0.9418]], "relaxed_in": "r²SCAN+rVV10", "before_relaxation": {"source": "a measured one from the Crystallography Open Database", "space_group": "P-1", "cell": {"a": 3.937, "b": 12.261, "c": 15.859, "alpha": 111.24, "beta": 91.03, "gamma": 91.75}, "sites": [["C", "2i", 0.0061, 0.3998, 0.2077], ["C", "2i", 0.0093, 0.7198, 0.8056], ["C", "2i", 0.081, 0.1107, 0.7181], ["C", "2i", 0.103, 0.196, 0.1176], ["C", "2i", 0.115, 0.5173, 0.7125], ["C", "2i", 0.1411, 0.4276, 0.1363], ["C", "2i", 0.221, 0.4481, 0.6435], ["C", "2i", 0.2347, 0.229, 0.0491], ["C", "2i", 0.2522, 0.3437, 0.0589], ["C", "2i", 0.3155, 0.3593, 0.4795], ["C", "2i", 0.327, 0.9256, 0.663], ["C", "2i", 0.3407, 0.3555, 0.5655], ["C", "2i", 0.413, 0.8323, 0.4953], ["C", "2i", 0.4212, 0.2668, 0.4071], ["C", "2i", 0.438, 0.8302, 0.5819], ["C", "2i", 0.484, 0.2596, 0.5774], ["H", "2i", 0.0405, 0.8366, 0.3038], ["H", "2i", 0.0693, 0.9184, 0.2462], ["H", "2i", 0.092, 0.1168, 0.1114], ["H", "2i", 0.1005, 0.7431, 0.7601], ["H", "2i", 0.2264, 0.4248, 0.4707], ["H", "2i", 0.2759, 0.1523, 0.7554], ["H", "2i", 0.3238, 0.8978, 0.4865], ["H", "2i", 0.3407, 0.3659, 0.0126], ["H", "2i", 0.3981, 0.2689, 0.3487], ["H", "2i", 0.4892, 0.7419, 0.364], ["O", "2i", 0.075, 0.6216, 0.1979], ["O", "2i", 0.1942, 0.0135, 0.6421], ["O", "2i", 0.304, 0.5744, 0.0903], ["O", "2i", 0.3536, 0.9261, 0.7383], ["N", "2i", 0.172, 0.5487, 0.1417], ["Br", "2i", 0.3716, 0.1137, 0.942]]}}, "values": {"formation_energy_eV_per_atom": -0.06, "energy_above_hull_meV_per_atom": 417, "cohesive_energy_eV_per_atom": 5.2, "band_gap_eV": 2.02, "gap_is_direct": false, "least_direct_gap_eV": 2.03, "density_g_per_cm3": 1.8, "volume_Å3_per_atom": 10.4, "magnetic_order": "none", "covalent_groups_of_non_metals_per_formula_unit": {"C16H10BrNO4": 1}, "dimensions_of_bonding": 0, "is_polar": false, "nearest_neighbours_Å": {"C–H": 1.08, "C–C": 1.21, "C–O": 1.22, "O–N": 1.23, "C–Br": 1.88}, "neighbours": {"C1, C12 and C15": "3 C at 1.40 to 1.48 Å", "C2, C4, C9, C10, C13, C14 and C16": "1 H at 1.08 Å and 2 C at 1.38 to 1.41 Å (C–C–C 119 to 122°)", "C3": "3 H (1 at 1.08 and 2 at 1.09 Å) and 1 O at 1.44 Å", "C5 and C7": "2 C (1 at 1.21 and 1 at 1.41 Å) (170 to 177° apart)", "C6": "2 C at 1.39 and 1.41 Å and 1 N at 1.46 Å", "C8": "2 C at 1.38 and 1.39 Å (121° apart) and 1 Br at 1.88 Å", "C11": "2 O at 1.22 and 1.34 Å (123° apart) and 1 C at 1.48 Å", "H1, H2, H3, H4, H5, H6, H7, H8, H9 and H10": "1 C at 1.08 to 1.09 Å", "O1 and O3": "1 N at 1.23 Å", "O2": "2 C at 1.34 and 1.44 Å (116° apart)", "O4": "1 C at 1.22 Å", "N": "2 O at 1.23 Å (124° apart) and 1 C at 1.46 Å", "Br": "1 C at 1.88 Å"}, "lowest_mixture_of_other_formulas": [{"formula": "C", "share_of_atoms": 0.484}, {"formula": "H2O", "space_group": "R-3", "share_of_atoms": 0.281, "formation_energy_eV_per_atom": -1.067, "structure_is_from": "the Materials Project"}, {"formula": "NH4Br", "space_group": "P-43m", "share_of_atoms": 0.188, "formation_energy_eV_per_atom": -0.6, "structure_is_from": "the Materials Project"}, {"formula": "CO2", "space_group": "Pa-3", "share_of_atoms": 0.047, "formation_energy_eV_per_atom": -1.384, "structure_is_from": "the Materials Project"}], "energy_above_that_mixture_meV_per_atom": 417}, "measured": ["Measured at 240 K: a = 3.937 Å, b = 12.261 Å, c = 15.859 Å, α = 111.24°, β = 91.03° and γ = 91.75° (Liu et al., Journal of the American Chemical Society, 2016; COD 4130848). The relaxed volume is 6.7% smaller. In the measured cell, the relaxed fractional coordinates put every atom within 0.29 Å of its measured place. One O atom's nearest neighbours in the measured crystal include N at 1.09 Å, and in the relaxed one those two lie 1.23 Å apart."], "notes_on_the_results": {"notes": ["Its volume ends 7% smaller than in the measured structure from which it began. The calculation leaves out thermal and zero-point expansion.", "The strongest bonds, judged by their lengths, form separate C₁₆H₁₀O₄NBr groups, and the shortest contact between those is H–H at 2.21 Å. Between atoms other than H it is C–O at 3.01 Å.", "Started from a learned potential's guess instead, DFT ends with 42 of the 64 atoms over 0.15 Å from the places that are given, by up to 1.51 Å for O, in a cell that is strained by up to 9%. That is 18 meV higher for all 64 atoms together, though on another k-mesh.", "No moments survive from a start with parallel spins.", "The band gap is indirect, from the zone-boundary point k = (0.5, 0.5, −0.5) to the zone-boundary point k = (0.5, 0, −0.5). At their nearest, the two edges' k-points lie 0.28 Å⁻¹ apart. The least direct gap lies at the zone-boundary point k = (0.5, 0, −0.5). Here k is in the reciprocal axes of the conventional cell."]}, "run_times": {"relaxation_and_ground_state": ["The learned potential PET-MAD, first guess at the structure, which DFT may not use (64 atoms): 68 s on 4 vCPUs (AMD EPYC).", "r²SCAN+rVV10 single point, 2 runs (64 atoms, 16 k-points, spin-polarised): 13 to 24 s each on 16 vCPUs.", "r²SCAN+rVV10 relaxation, 7 runs (64 atoms): from 11 s (20 k-points, 2 steps) to 80 s (16 k-points, 17 steps) on 16 vCPUs, summing to 3.2 min.", "r²SCAN+rVV10 single point with band energies, 2 runs (64 atoms, 20 k-points): 15 s (bands at 53 k-points) and 17 s (bands at 71 k-points) on 16 vCPUs (AMD EPYC).", "Together these used 74 vCPU-minutes."]}}